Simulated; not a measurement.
{"formula": "TcC5O5Br", "space_group": "Pnma", "property": "electric field gradients and quadrupole couplings", "method": {"name": "r²SCAN+rVV10", "program": "dft", "known_error": "In our tests on 74 crystals, 83 quadrupole couplings of various elements lay typically 10% from the measured ones, and within 25% four times in five, though small ones can be far off."}, "notes": ["The gradients are for atoms at rest. Vzz is the tensor's principal value of largest size. A coupling is the size of eQVzz/h, for the isotope's tabulated quadrupole moment Q (Stone, IAEA, INDC(NDS)-0833, 2021). A site's number counts its element's sites in the structure's order.", "The remaining notes are on the crystal's structure and ground state.", "In a crystal of molecules, the gap in r²SCAN+rVV10 was typically 35 to 45% narrower than by G₀W₀ in our tests."], "structure": {"cell": {"a": 11.596, "b": 11.306, "c": 6.023}, "sites": [["Tc", "4c", 0.119, 0.25, 0.0499], ["C", "4c", 0.0232, 0.25, 0.791], ["C", "8d", 0.0243, 0.1222, 0.1906], ["C", "8d", 0.223, 0.1248, 0.924], ["O", "4c", 0.465, 0.25, 0.8631], ["O", "8d", 0.0259, 0.5459, 0.734], ["O", "8d", 0.2175, 0.5535, 0.3576], ["Br", "4c", 0.2535, 0.25, 0.4026]], "relaxed_in": "r²SCAN+rVV10", "starting_structure": "a calculated one from the Open Quantum Materials Database"}, "values": {"sites": {"Tc": {"Vzz_1e21_V_per_m2": 7.91, "asymmetry": 0.04, "isotope": "99Tc", "quadrupole_coupling_size_MHz": 24.7, "highest_NQR_line_MHz": 4.11}, "C1": {"Vzz_1e21_V_per_m2": -6.4, "asymmetry": 0.0}, "C2": {"Vzz_1e21_V_per_m2": -7.28, "asymmetry": 0.03}, "C3": {"Vzz_1e21_V_per_m2": -7.28, "asymmetry": 0.01}, "O1": {"Vzz_1e21_V_per_m2": -0.68, "asymmetry": 0.51, "isotope": "17O", "quadrupole_coupling_size_MHz": 0.424, "highest_NQR_line_MHz": 0.122}, "O2": {"Vzz_1e21_V_per_m2": -2.85, "asymmetry": 0.22, "isotope": "17O", "quadrupole_coupling_size_MHz": 1.76, "highest_NQR_line_MHz": 0.524}, "O3": {"Vzz_1e21_V_per_m2": -3.08, "asymmetry": 0.14, "isotope": "17O", "quadrupole_coupling_size_MHz": 1.91, "highest_NQR_line_MHz": 0.57}, "Br": {"Vzz_1e21_V_per_m2": 38.9, "asymmetry": 0.1, "Vzz_axis": "towards a neighbouring Tc", "isotope": "79Br", "quadrupole_coupling_size_MHz": 291, "highest_NQR_line_MHz": 146}}}, "ground_state": {"method": "r²SCAN+rVV10", "program": "dft", "energy_above_hull_meV_per_atom": 200, "magnetic_order": "none"}, "notes_on_the_results": {"notes": ["Among the atoms of Br, Vzz lies along 2 different directions.", "By Löwdin's projections, Br's p orbital along the axis of Vzz holds 1.63 electrons, and the two across it 1.95 each on average. These counts move charge from anions to cations, so they compare only between sites with like neighbours, and to about 0.03 electron. In our tests such counts followed large changes of a gradient, but not always those of about 10%."]}, "run_times": {"this_property": ["r²SCAN+rVV10 single point with electric field gradients (48 atoms, 54 k-points): 38 s on 16 vCPUs (Intel Xeon).", "r²SCAN+rVV10 single point (48 atoms, 54 k-points): 24 s on 16 vCPUs (AMD EPYC).", "Together these used 17 vCPU-minutes."]}}